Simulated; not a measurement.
{"formula": "BaLaCuS3", "space_group": "Pnma", "property": "spin–orbit splittings at the band edges", "method": {"name": "r²SCAN with spin–orbit coupling", "program": "dft", "known_error": "In our tests on 11 semiconductors with no atom heavier than tellurium, r²SCAN's split-off energies were typically 5% under the measured ones (in Carrier and Wei, arXiv:cond-mat/0403409), while its gaps are usually too narrow, and its spin splittings have had only one test against measurement (Sakano et al., arXiv:1205.3005)."}, "notes": ["The bands, and so the gap, were made self-consistent with spin–orbit coupling, with no atom moved.", "The crystal has an inversion, which with time reversal keeps every level twofold, so no band's spins are split.", "The remaining notes are on the crystal's structure and ground state.", "A crystal with this formula and space group has been made, but this one began from another, predicted structure, and needn't have the same arrangement of atoms.", "r²SCAN+rVV10 puts Cu's and Ag's filled d levels too high, so such a compound's gap is typically 0.6 to 1.1 eV too narrow, and can close."], "caution": "Some of these results are doubtful; see the notes after them.", "structure": {"cell": {"a": 13.827, "b": 4.116, "c": 10.95}, "sites": [["Ba", "4c", 0.2212, 0.25, 0.0281], ["La", "4c", 0.0152, 0.25, 0.3287], ["Cu", "4c", 0.4888, 0.25, 0.5909], ["S", "4c", 0.108, 0.25, 0.5652], ["S", "4c", 0.362, 0.25, 0.7331], ["S", "4c", 0.4162, 0.25, 0.3963]], "relaxed_in": "r²SCAN+rVV10", "starting_structure": "a calculated one from the Open Quantum Materials Database"}, "values": {"r²SCAN_gap_without_the_coupling_eV": 1.23, "r²SCAN_gap_with_the_coupling_eV": 1.21, "valence_top_at": "Γ", "conduction_bottom_at": "Γ", "valence_spin_splitting_meV": 0, "valence_spin_splitting_coefficient_α_eV_Å": 0, "conduction_spin_splitting_meV": 0, "conduction_spin_splitting_coefficient_α_eV_Å": 0}, "ground_state": {"method": "r²SCAN+rVV10", "program": "dft", "energy_above_hull_meV_per_atom": 75, "magnetic_order": "none"}, "notes_on_the_results": {"notes": ["Without the coupling, the valence edge at Γ has three levels within 59 meV. With it, the second pair of levels there lies 36 meV lower than the first, and the third 94 meV lower. The closest fit to one threefold level has a split-off energy of 65 meV. That doesn't count as a value, since without the coupling another level lies only 24 meV beyond them, and may be among those pairs.", "Without the coupling, the conduction edge isn't a threefold level that lies clear of the other bands, so it gets no split-off energy.", "The remaining notes are on the crystal's structure and ground state.", "The crystal lies 75 meV per atom above another structure of this formula, one from the Materials Project in space group Pnma too but with its atoms arranged differently."]}, "run_times": {"this_property": ["r²SCAN single point (24 atoms, 20 k-points): 20 s on 4 vCPUs (Intel Xeon).", "r²SCAN single point (24 atoms, 72 k-points): 23 s on 16 vCPUs (Intel Xeon).", "r²SCAN single point with band energies (24 atoms, 20 k-points, bands at 36 k-points): 29 s on 16 vCPUs (Intel Xeon).", "r²SCAN single point with band energies (24 atoms, 20 k-points, bands at 4 k-points): 32 s on 4 vCPUs (Intel Xeon).", "r²SCAN+SOC single point with band energies (24 atoms, 20 k-points, with a search for the band edges over many further k-points): 1.7 min on 16 vCPUs (Intel Xeon).", "Together these used 44 vCPU-minutes."]}}